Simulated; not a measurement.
{"formula": "CsTl2Br2Cl", "space_group": "I4/mmm", "property": "orbital make-up of the electronic states", "method": {"name": "r²SCAN+rVV10, with Löwdin's projections of the states", "program": "our DFT code", "known_error": "In our tests on 61 crystals, our DFT code and VASP agreed within 0.05 eV on a centre and 1 point on a share nine times in ten, but another choice of orbitals often changes a share by 10 to 60% of itself, and typically moves a centre by 0.1 eV, or by 0.3 for an early metal's d and 0.7 for a metal's p."}, "notes": ["Our DFT code projects the states on free atoms' orbitals, made orthogonal by Löwdin's method, and our own script averages over energy, so counts and shares are approximate.", "A shell's centre is the mean energy of the middle 80% of its filled states, over all its element's atoms, and its marks are the means around their 10% and 90% points. Its count includes its share of the bonds, so a formally empty shell has one too.", "Energies are from the valence-band top, and states are counted down to −17 eV. A shell may have gaps between its marks, so its centre is a mean and needn't be a level. Weight in a distant band can pull a mark far out, and the centre too.", "The shares of the highest filled and the lowest empty state are means over any states that are degenerate with them. Those within 0.3 eV can differ, since a flatter band nearby can outweigh that state.", "The rest of the states lies in shells that aren't named, such as most elements' outer s, or in no orbital, as between the atoms. Most metals' empty p shells aren't projected on, so their neighbours' counts and shares take in part of that weight.", "The empty d shell of Cs isn't projected on, so the other atoms' shares take in part of that weight.", "These states are calculated without spin–orbit coupling, which would split Br 4p, Cs 5p and Tl 6p.", "The remaining notes are on the crystal's structure and ground state.", "Without spin–orbit coupling, the gap in r²SCAN+rVV10 of a halide of Tl or Pb is typically about 10% too narrow.", "With spin–orbit coupling a gap in r²SCAN+rVV10 is usually too narrow, so it needn't be nearer the real one than the gap without."], "structure": {"cell": {"a": 4.735, "c": 20.169}, "sites": [["Cs", "2a", 0, 0, 0], ["Tl", "4e", 0, 0, 0.3358], ["Br", "4e", 0, 0, 0.1762], ["Cl", "2b", 0, 0, 0.5]], "relaxed_in": "r²SCAN+rVV10", "starting_structure": "a calculated one, made by putting other elements into a structure from the Materials Project or the Crystallography Open Database and relaxing it with the learned potential PET-OMat"}, "values": {"filled_shells": {"Cs 5p": {"electrons_per_atom": 6.0, "centre_eV": -7.1, "lower_mark_eV": -7.3, "upper_mark_eV": -6.7}, "Tl 6s": {"electrons_per_atom": 1.9, "centre_eV": -3.72, "lower_mark_eV": -4.7, "upper_mark_eV": -0.5}, "Tl 6p": {"electrons_per_atom": 0.8, "centre_eV": null, "lower_mark_eV": null, "upper_mark_eV": -1.3}, "Br 4p": {"electrons_per_atom": 5.4, "centre_eV": -1.64, "lower_mark_eV": -3.3, "upper_mark_eV": -0.6}, "Cl 3p": {"electrons_per_atom": 5.7, "centre_eV": -1.77, "lower_mark_eV": -2.6, "upper_mark_eV": -1.2}}, "shares_within_0.3_eV_of_the_valence_band_top_percent": {"Br 4p": 55, "Tl 6s": 31, "Cl 3p": 11, "Tl 6p": 2, "the rest": 1}, "shares_within_0.3_eV_of_the_conduction_band_bottom_percent": {"Tl 6p": 81, "Br 4p": 3, "Cl 3p": 1, "Tl 6s": 1, "the rest": 14}, "shares_of_the_highest_filled_state_percent": {"Br 4p": 56, "Tl 6s": 33, "Cl 3p": 10, "the rest": 1}, "shares_of_the_lowest_empty_state_percent": {"Tl 6p": 84, "Br 4p": 2, "the rest": 14}}, "ground_state": {"method": "r²SCAN+rVV10", "program": "our DFT code", "energy_above_hull_meV_per_atom": 46, "magnetic_order": "none"}, "notes_on_the_results": {"notes": ["Part of Tl 6p lies far down, among the s bands, which pull its lower mark down to −14.0 eV, and can pull its centre too, which comes out at −3.77 eV, so neither is given as a value.", "The highest energy at which Cs 5p holds most of the states is −6.89 eV, and the next band begins 1.95 eV above that."]}, "run_times": {"this_property": ["Our DFT code, r²SCAN+rVV10 single point with density of states (6 atoms, 6×6×6 k-mesh, 12×12×12 k-mesh for the density of states): 27 s on 16 vCPUs (Intel Xeon)."]}}